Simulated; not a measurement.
{"formula": "OsAs2", "space_group": "Pnnm", "property": "relaxed structure and ground state", "method": {"name": "PBE", "program": "dft", "in_general": "The crystal is relaxed with density functional theory in a plane-wave PAW code, using PBE, a GGA functional, with spin. DFT starts from a learned potential's guess (PET-MAD or PET-OMat) where that lies near the starting structure, and from the starting structure too where the guess goes far. A few collinear magnetic orders are tried wherever a moment survives, and the relaxation keeps the starting symmetry unless such an order lowers it. All this is at 0 K, for perfectly ordered crystals, without zero-point energy, spin–orbit coupling, a Hubbard U or long-range dispersion forces."}, "values": {"volume_Å3_per_atom": 17.39, "density_g_per_cm3": 10.83, "formation_energy_eV_per_atom": -0.206, "band_gap_eV": 0.58, "least_direct_gap_eV": 0.89, "magnetic_order": "none"}, "structure": {"cell": {"a": 5.472, "b": 6.251, "c": 3.05}, "sites": [["Os", "2a", 0, 0, 0], ["As", "4g", 0.171, 0.3653, 0]], "relaxed_in": "PBE", "starting_structure": "a measured one from the Crystallography Open Database", "before_relaxation": {"space_group": "Pnnm", "cell": {"a": 5.412, "b": 6.19, "c": 3.013}, "sites": [["Os", "2a", 0, 0, 0], ["As", "4g", 0.1701, 0.3671, 0]]}}, "measured": ["Measured at an unlisted temperature: a = 5.412 Å, b = 6.190 Å and c = 3.013 Å (Acta Chemica Scandinavica A 31, 253, 1977; COD 9009917). The relaxed volume is 3.4% larger. In the measured cell, the relaxed fractional coordinates put every atom within 0.02 Å of its measured place."], "notes_on_the_results": {"notes": ["Relaxed OsAs₂: space group Pnnm, 6 atoms in the primitive cell, 17.39 Å³ per atom, 10.83 g/cm³", "Neighbours: Os has 6 As (2 at 2.47 and 4 at 2.51 Å) and 2 Os at 3.05 Å [OsAs₆ octahedron, angles 75 to 105°]. As has 3 Os (1 at 2.47 and 2 at 2.51 Å) and 1 As at 2.52 Å.", "Formation energy: −0.206 eV per atom, from hcp Os (space group P6_3/mmc) and grey As (space group R-3m).", "Magnetism: no moments survive from a start with parallel spins.", "Band gap (PBE): 0.58 eV, indirect, from a point near k = (0, 0.37, 0.19) to a point near k = (0.5, 0.5, 0.28). The least direct gap is 0.89 eV, at a point near k = (0.01, 0.26, 0.23). Here k is in the reciprocal axes of the conventional cell."]}, "run_times": {"this_calculation": ["The learned potential PET-MAD, first guess at the structure, which DFT may not use (6 atoms): 12 s on 4 vCPUs (AMD EPYC).", "PBE single point, 3 runs (6 atoms): from 5 s (90 k-points, spin-polarised) to 5 s (360 k-points) on 4 vCPUs (AMD EPYC), summing to 15 s.", "PBE relaxation (6 atoms, 168 k-points, 6 steps): 6 s on 4 vCPUs (AMD EPYC).", "PBE single point with band energies, 5 runs (6 atoms, 224 k-points): from 4 s (bands at 30 k-points) to 7 s (bands at 206 k-points) on 4 vCPUs (AMD EPYC), summing to 25 s.", "Together these used 3.9 vCPU-minutes."]}}